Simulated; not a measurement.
{"formula": "ZnCN2", "space_group": "R-3m", "property": "Seebeck coefficient against doping and temperature", "of": {"carriers": "electrons"}, "method": {"name": "Boltzmann equation at a constant relaxation time, on HSE06's bands with spin–orbit coupling, as our own script fitted them to its levels and r²SCAN's", "program": "The DFT code and BoltzTraP2 26.3.1", "known_error": "In our only tests with gaps over 1 eV in r²SCAN, on three oxides and TiCoSb, whose gaps reach 2.2 eV, it fell short of all 14 measured coefficients, typically by a third."}, "notes": ["BoltzTraP2 interpolated the bands from 462 k-points that symmetry leaves distinct, and misses further points near the edges by about 1 meV.", "Each mass is that of one parabolic band with as many electrons and the same conductivity or Seebeck coefficient.", "The values without an axis are for grains of all orientations side by side.", "While one sign of carrier conducts, the coefficient depends on how the relaxation time changes with energy, and not on its length. The second set of values has scattering in proportion to the density of states, which in doped crystals missed measurements by more, nearly always falling short, and sometimes had the wrong sign.", "The highest power factor is sought among the dopings of 10¹⁷ to 10²¹ per cm³ that give the coefficient the carriers' own sign, and leave the Fermi level within 0.5 eV of the gap.", "Doping only moves the Fermi level in the static crystal's bands, which is crude at 10²¹ per cm³. Phonon drag and polarons are left out, and whether the crystal can be so doped or so heated isn't calculated.", "The remaining notes are on the crystal's structure and ground state.", "The gap in r²SCAN is typically 20 to 30% too narrow, by our tests."], "structure": {"cell": {"a": 3.238, "c": 14.001}, "sites": [["Zn", "3a", 0, 0, 0], ["C", "3b", 0, 0, 0.5], ["N", "6c", 0, 0, 0.4125]], "relaxed_in": "r²SCAN", "starting_structure": "a calculated one from the Open Quantum Materials Database"}, "values": {"net_doping_per_cm3": [1e+18, 1e+19, 1e+20, 1e+21], "seebeck_coefficient_microvolt_per_K": {"300 K": [-535, -339, -156, -42], "600 K": [-626, -428, -235, -81], "900 K": [-679, -481, -286, -115]}, "seebeck_coefficient_with_scattering_by_density_of_states_microvolt_per_K": {"300 K": [-486, -292, -119, -26], "600 K": [-578, -381, -192, -53], "900 K": [-631, -433, -240, -79]}, "seebeck_coefficient_by_axis_microvolt_per_K": {"a": {"300 K": [-534, -338, -155, -41], "600 K": [-624, -426, -234, -80], "900 K": [-677, -479, -284, -113]}, "c": {"300 K": [-537, -340, -157, -43], "600 K": [-628, -430, -237, -83], "900 K": [-681, -483, -288, -117]}}, "conductivity_over_relaxation_time_1e18_per_ohm_m_s": {"300 K": [0.044, 0.44, 4.4, 42], "600 K": [0.043, 0.43, 4.3, 42], "900 K": [0.043, 0.43, 4.2, 41]}, "conductivity_over_relaxation_time_by_axis_1e18_per_ohm_m_s": {"a": {"300 K": [0.037, 0.37, 3.7, 34], "600 K": [0.036, 0.36, 3.6, 34], "900 K": [0.035, 0.35, 3.5, 34]}, "c": {"300 K": [0.058, 0.58, 5.8, 57], "600 K": [0.057, 0.57, 5.7, 57], "900 K": [0.057, 0.57, 5.7, 56]}}, "fermi_level_above_the_conduction_band_bottom_eV": {"300 K": [-0.1, -0.04, 0.04, 0.25], "600 K": [-0.25, -0.13, 0.01, 0.25], "900 K": [-0.42, -0.24, -0.05, 0.23]}, "conductivity_mass_in_electron_masses": {"300 K": [0.64, 0.64, 0.65, 0.67], "600 K": [0.65, 0.65, 0.65, 0.68], "900 K": [0.66, 0.66, 0.66, 0.68]}, "seebeck_mass_in_electron_masses": {"300 K": [1.4, 1.4, 1.4, 1.4], "600 K": [1.4, 1.4, 1.4, 1.4], "900 K": [1.4, 1.4, 1.4, 1.4]}, "highest_power_factor_over_relaxation_time_1e10_W_per_m_K2_s": {"300 K": 11, "600 K": 30, "900 K": 55}, "doping_at_that_power_factor_per_cm3": {"300 K": 1e+20, "600 K": 4e+20, "900 K": 8e+20}, "seebeck_coefficient_at_that_power_factor_microvolt_per_K": {"300 K": -130, "600 K": -131, "900 K": -132}, "gap_of_these_bands_eV": 3.42}, "ground_state": {"method": "r²SCAN", "program": "dft", "energy_above_hull_meV_per_atom": 52, "magnetic_order": "none"}, "notes_on_the_results": {"notes": ["The bands are r²SCAN's, corrected by a fit to HSE06's own levels at 76 k-points. Near the edges the fit misses a point that is left out of it by about 1 meV, on average.", "The bands have a gap of 3.42 eV, against a gap of 2.54 eV in r²SCAN with spin–orbit coupling.", "Within 0.3 eV of their bottom, the conduction bands have minima at the zone-boundary point k = (0.5, 0, 0.5) (3 valleys). Here k is in the reciprocal axes of the conventional cell. Valleys with a barrier of under 15 meV between them count as one.", "The remaining notes are on the crystal's structure and ground state.", "The crystal lies 52 meV per atom above another structure of this formula, a measured one (COD 2011885) in space group I-42d."]}, "run_times": {"this_property": ["r²SCAN+SOC single point with band energies, 4 runs (4 atoms, 196 k-points): from 6 s (bands at 28 k-points) to 11 s (bands at 133 k-points) on 4 vCPUs (AMD EPYC), summing to 33 s.", "r²SCAN+SOC single point with band energies (4 atoms, 196 k-points, bands at 294 k-points): 8 s on 16 vCPUs (AMD EPYC).", "Gaussian-process model of a hybrid's correction to the bands, 3 runs: 2 s each on 4 vCPUs (AMD EPYC), summing to 6 s.", "HSE06+SOC single point with band energies, 2 runs (4 atoms, 196 k-points, light settings): 13 s (bands at 28 k-points) and 21 s (bands at 20 k-points) on 16 vCPUs (AMD EPYC).", "BoltzTraP2, band interpolation and Boltzmann transport (4 atoms, 3 bands, 462 irreducible k-points): 14 s on 4 vCPUs (AMD EPYC).", "BoltzTraP2, band interpolation and search for valleys (4 atoms, 3 bands, 462 irreducible k-points): 12 s on 4 vCPUs (AMD EPYC).", "Together these used 16 vCPU-minutes."]}}